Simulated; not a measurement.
{"formula": "CaNiF4", "space_group": "C2/c", "property": "relaxed structure and formation energy", "method": {"name": "r²SCAN+U (U = 2.4 eV on Ni)", "program": "dft", "known_error": "On oxides and halides with a U in our tests, it missed measured formation enthalpies by 0.03 eV per atom and volumes by 1% on average. Its competing phases and elements may have used any of our builds. Put on one zero, their energies agreed within 0.13 meV per atom in nine of ten, but about one magnetic run in fifty ended in another state."}, "notes": ["A learned potential took the relaxation's first steps, and DFT finished it. No distortion of lower symmetry was looked for, except any that an order of spins or orbitals brings, so the crystal may be unstable against one.", "The hull is built from a list of measured and predicted phases of these elements, in the same method. Most of those were relaxed by a learned potential and then loosely by DFT, which in a few left the potential's cell as it was.", "The energies of the metals with a U, and of O₂, F₂ and Cl₂, each have a shift that is fitted to measured formation enthalpies.", "In our tests on fluorides of Cr and Co, the method favoured the metal's higher valence by about 0.2 eV per metal atom, which bears on the energy above the hull.", "A label such as F1 counts that element's sites, in the structure's order.", "The formation energy is relative to fcc Ca, Ni's fitted energy and F₂'s fitted energy.", "Its gap is called direct or indirect in the zone of the magnetic cell, which is twice as large as the crystal's primitive cell and folds its bands.", "In our tests on five chlorides and bromides, the gap in r²SCAN with a U was up to 1.5 eV too narrow. We have tested no fluoride, whose gap may be several eV too narrow.", "r²SCAN+U can choose the wrong magnetic order, or give one to a crystal that really has none."], "values": {"formation_energy_eV_per_atom": -3.211, "energy_above_hull_meV_per_atom": 73, "band_gap_eV": 4.63, "gap_is_direct": true, "least_direct_gap_eV": 4.63, "density_g_per_cm3": 3.96, "volume_Å3_per_atom": 12.22, "magnetic_order": "antiferromagnetic", "kind_of_order_is_decided_in_this_method": true, "net_moment_μB_per_formula_unit": 0.0, "dimensions_of_bonding": 3, "is_polar": false, "nearest_neighbours_Å": {"Ni–F": 1.89, "Ca–F": 2.24}, "neighbours": {"Ca": "8 F at 2.24 to 2.45 Å", "Ni": "6 F (2 at 1.89, 2 at 2.08 and 2 at 2.25 Å) [NiF₆ octahedron, uneven bonds, angles 77 to 103°]", "F1": "1 Ni at 1.89 Å and 2 Ca at 2.24 and 2.32 Å", "F2": "2 Ni at 2.08 and 2.25 Å and 2 Ca at 2.40 and 2.45 Å"}, "shortest_distances_of_other_pairs_Å": {"Ca–Ni": 3.56, "Ca–Ca": 3.67, "Ni–Ni": 3.74}, "lowest_mixture_of_other_formulas": [{"formula": "CaF2", "space_group": "Fm-3m", "share_of_atoms": 0.5, "formation_energy_eV_per_atom": -4.259, "structure_is_from": "the Materials Project"}, {"formula": "NiF2", "space_group": "P4_2/mnm", "share_of_atoms": 0.5, "formation_energy_eV_per_atom": -2.309, "structure_is_from": "the Materials Project"}], "energy_above_that_mixture_meV_per_atom": 73}, "structure": {"cell": {"a": 11.335, "b": 5.244, "c": 5.328, "beta": 112.24}, "sites": [["Ca", "4e", 0, 0.2404, 0.25], ["Ni", "4c", 0.25, 0.25, 0], ["F", "8f", 0.1068, 0.4321, 0.0047], ["F", "8f", 0.1486, 0.0441, 0.6514]], "relaxed_in": "r²SCAN+U (U = 2.4 eV on Ni)", "before_relaxation": {"source": "a calculated one from the Alexandria database", "space_group": "C2/c", "cell": {"a": 11.473, "b": 5.323, "c": 5.395, "beta": 112.58}, "sites": [["Ca", "4e", 0, 0.2426, 0.25], ["Ni", "4c", 0.25, 0.25, 0], ["F", "8f", 0.1079, 0.432, 0.0074], ["F", "8f", 0.1469, 0.0446, 0.6535]]}}, "notes_on_the_results": {"notes": ["Through its 8 F, Ca shares edges with 4 Ca and 4 Ni, and corners with 4 Ni. Through its 6 F, Ni shares edges with 4 Ca, and corners with 4 Ca and 4 Ni (Ni–F–Ni 120°).", "Another structure of this formula, one built by analogy with a form of BaNiF₄, in space group Cmc2_1, lies 5 meV per atom below the crystal, which counts as a tie, and its volume is about 2% larger.", "Occupations of the d shells' natural orbitals, out of 1 for each spin, with U = 2.4 eV on Ni: Ni, majority 1.00 × 4, 0.99 and minority 1.00 × 3, 0.12, 0.07."]}, "run_times": {"relaxation_and_ground_state": ["The learned potential PET-OMat, first guess at the structure, which DFT may not use (12 atoms): 12 s on 4 vCPUs (AMD EPYC).", "r²SCAN+U single point, 10 runs: from 6 s (12 atoms, 48 k-points, light settings) to 22 s (24 atoms, 24 k-points, spin-polarised, light settings) on 4 vCPUs, summing to 2.2 min.", "r²SCAN+U single point, 5 runs (spin-polarised): from 7 s (24 atoms, 24 k-points, light settings) to 16 s (24 atoms, 144 k-points) on 16 vCPUs (AMD EPYC), summing to 53 s.", "r²SCAN+U relaxation (12 atoms, 60 k-points, spin-polarised, 5 steps): 13 s on 16 vCPUs (AMD EPYC).", "r²SCAN+U single point with band energies, 2 runs (24 atoms, 144 k-points, spin-polarised): 22 s (bands at 32 k-points) and 32 s (bands at 94 k-points) on 16 vCPUs (AMD EPYC).", "Together these used 42 vCPU-minutes."]}}